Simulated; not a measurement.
{"formula": "Fe3Rh13", "space_group": "Amm2", "property": "relaxed structure and formation energy", "method": {"name": "r²SCAN", "program": "dft", "known_error": "On magnetic metals in our tests, it missed measured formation enthalpies by 0.08 eV per atom and volumes by 2% on average. Its competing phases and elements may have used any of our builds. Put on one zero, their energies agreed within 0.13 meV per atom in nine of ten, but about one magnetic run in fifty ended in another state."}, "notes": ["A learned potential took the relaxation's first steps, and DFT finished it. No distortion of lower symmetry was looked for, except any that an order of spins or orbitals brings, so the crystal may be unstable against one.", "The hull is built from a list of measured and predicted phases of these elements, in the same method. Most of those were relaxed by a learned potential and then loosely by DFT, which in a few left the potential's cell as it was.", "In our tests the cohesive energies of 22 transition metals missed by 0.4 eV per atom on average, and a compound carries its elements' errors in proportion.", "The states at the Fermi level are averaged over about 0.1 eV.", "A label such as Fe1 counts that element's sites, in the structure's order.", "The formation energy is relative to ferromagnetic bcc Fe and fcc Rh.", "Our list of phases has no other structure of this formula, so none was compared.", "r²SCAN puts the magnetic metals Cr, Fe and Co too low in energy beside many of their compounds, so one that has been made can seem unstable, most of all where that element is among its competing phases. In our tests, the formation energies of CoSb, Co₂P, Zr₂Co, HfCo₂, FeGe, FeSi and Cr₃Si lay about 0.1 to 0.2 eV per atom above measured ones, but those of Pt's alloys with Cr or Fe (CrPt₃, FePt, FePt₃ and Fe₃Pt) lay about as far below.", "r²SCAN can give a metal moments that are too large, or that the real one lacks, and can choose the wrong order."], "structure": {"cell": {"a": 7.581, "b": 7.495, "c": 7.622}, "sites": [["Fe", "2a", 0, 0, 0], ["Fe", "4c", 0.2535, 0, 0.2624], ["Rh", "2a", 0, 0, 0.5104], ["Rh", "2b", 0.5, 0, 0.0064], ["Rh", "2b", 0.5, 0, 0.5066], ["Rh", "4c", 0.2477, 0, 0.7592], ["Rh", "4d", 0, 0.2417, 0.255], ["Rh", "4e", 0.5, 0.2477, 0.2585], ["Rh", "8f", 0.2488, 0.2468, 0.0095]], "relaxed_in": "r²SCAN", "before_relaxation": {"source": "a calculated one from the Alexandria database", "space_group": "Amm2", "cell": {"a": 7.628, "b": 7.583, "c": 7.674}, "sites": [["Fe", "2a", 0, 0, 0], ["Fe", "4c", 0.2526, 0, 0.257], ["Rh", "2a", 0, 0, 0.5041], ["Rh", "2b", 0.5, 0, 0.0062], ["Rh", "2b", 0.5, 0, 0.5014], ["Rh", "4c", 0.2471, 0, 0.7565], ["Rh", "4d", 0, 0.2416, 0.2518], ["Rh", "4e", 0.5, 0.2488, 0.2554], ["Rh", "8f", 0.2485, 0.247, 0.0059]]}}, "values": {"formation_energy_eV_per_atom": -0.061, "energy_above_hull_meV_per_atom": 32, "cohesive_energy_eV_per_atom": 5.36, "band_gap_eV": 0.0, "states_at_fermi_level_per_eV_per_atom": 1.03, "unenhanced_sommerfeld_coefficient_mJ_per_K2_per_mol_of_atoms": 2.44, "density_g_per_cm3": 11.54, "volume_Å3_per_atom": 13.53, "magnetic_order": "antiferromagnetic", "kind_of_order_is_decided_in_this_method": true, "net_moment_μB_per_formula_unit": 0.0, "dimensions_of_bonding": 3, "is_polar": true, "nearest_neighbours_Å": {"Fe–Rh": 2.63}, "neighbours": {"Fe1": "10 Rh at 2.63 to 2.69 Å and 2 Fe at 2.77 Å [cuboctahedron]", "Fe2": "11 Rh at 2.63 to 2.70 Å and 1 Fe at 2.77 Å [cuboctahedron]", "Rh1, Rh2, Rh3 and Rh6": "10 Rh at 2.65 to 2.71 Å and 2 Fe at 2.63 to 2.70 Å [cuboctahedron]", "Rh4": "1 Fe at 2.63 Å and 11 Rh at 2.66 to 2.71 Å [cuboctahedron]", "Rh5": "4 Fe (2 at 2.64, 1 at 2.66 and 1 at 2.69 Å) and 8 Rh at 2.66 to 2.71 Å [cuboctahedron]", "Rh7": "3 Fe (1 at 2.64 and 2 at 2.67 Å) and 9 Rh at 2.65 to 2.71 Å [cuboctahedron]"}, "lowest_mixture_of_other_formulas": [{"formula": "FeRh7", "space_group": "Fm-3m", "share_of_atoms": 0.833, "formation_energy_eV_per_atom": -0.065, "structure_is_from": "Alexandria"}, {"formula": "FeRh", "space_group": "Pm-3m", "share_of_atoms": 0.167, "formation_energy_eV_per_atom": -0.235, "structure_is_from": "the Materials Project"}], "energy_above_that_mixture_meV_per_atom": 32}, "notes_on_the_results": {"notes": ["The relaxed crystal is itself among the listed phases, one from Alexandria."]}, "run_times": {"relaxation_and_ground_state": ["The learned potential PET-OMat, first guess at the structure, which DFT may not use (16 atoms): 14 s on 4 vCPUs (AMD EPYC).", "r²SCAN single point, 2 runs (16 atoms): 46 s (216 k-points, light settings) and 47 s (54 k-points, spin-polarised) on 4 vCPUs (Intel Xeon).", "r²SCAN single point, 17 runs (spin-polarised): from 21 s (16 atoms, 216 k-points, light settings) to 2.5 min (32 atoms, 200 k-points) on 16 vCPUs, summing to 18 min.", "r²SCAN relaxation, 3 runs (spin-polarised): from 35 s (32 atoms, 96 k-points, 4 steps) to 2.6 min (32 atoms, 200 k-points, 4 steps) on 16 vCPUs, summing to 3.9 min.", "r²SCAN single point with band energies (32 atoms, 200 k-points, bands at 126 k-points, spin-polarised): 4.4 min on 16 vCPUs (Intel Xeon).", "Together these used 7.2 vCPU-hours."]}}